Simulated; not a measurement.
{"formula": "ZrCr2", "space_group": "Fd-3m", "property": "the elastic constants, and the bulk, shear and Young's moduli", "method": {"name": "small strains, starting from the crystal as relaxed in LDA", "program": "our DFT code", "run_in": "LDA", "as_run": ["Our DFT code strained the relaxed crystal, in LDA."], "in_general": "The cell is strained slightly along each independent direction, its atoms are relaxed, and the elastic constants are read from the stresses, in the ground state's own method and magnetic order. The moduli are Hill's means for a dense polycrystal at 0 K. They say how a perfect crystal gives at first, and nothing of when it yields or breaks. Our DFT code, VASP or ABINIT gives the forces and stresses, and our own scripts fit the constants to them. Outside our DFT code they also relax the atoms, and they correct VASP's stress for its cutoff."}, "notes": ["Our DFT code strained the relaxed crystal, in LDA."], "values": {"bulk_modulus_in_GPa": 205, "shear_modulus_in_GPa": 53, "Young's_modulus_in_GPa": 146}, "structure": {"origin_choice": 2, "cell": {"a": 6.986}, "sites": [["Zr", "8a", 0.125, 0.125, 0.125], ["Cr", "16d", 0.5, 0.5, 0.5]], "relaxed_in": "LDA", "starting_structure": "a measured one from the Crystallography Open Database"}, "notes_on_the_results": {"notes": ["Elastic constants in GPa (atoms relaxed under strains of about 2%): C₁₁ = 272, C₁₂ = 172, C₄₄ = 54.6.", "A polycrystal, by Hill's mean: bulk modulus 205 GPa, shear modulus 52.7 GPa, Young's modulus 146 GPa, Poisson's ratio 0.38."]}, "run_times": {"this_calculation": ["Our DFT code, LDA relaxation in a fixed cell for the elastic constants, 2 runs (6 atoms, 14×14×14 k-mesh, 3 steps): 16 to 20 s each on 16 vCPUs (AMD EPYC)."]}}